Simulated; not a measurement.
{"formula": "GaIBr", "space_group": "P1", "property": "relaxed structure and formation energy", "method": {"name": "r²SCAN+rVV10", "program": "dft", "known_error": "On crystals of molecules or chains in our tests, it missed measured formation enthalpies by 0.07 eV per atom and volumes by 3% on average. Its competing phases and elements may have used any of our builds. Put on one zero, their energies agreed within 0.13 meV per atom in nine of ten, but about one magnetic run in fifty ended in another state."}, "notes": ["The values with spin–orbit coupling rest on a further run, with no atom moved. All the others leave it out.", "The hull is built from a list of measured and predicted phases of these elements, in the same method. Most of those were relaxed by a learned potential and then loosely by DFT, which in a few left the potential's cell as it was.", "A label such as Ga1 counts that element's sites, in the structure's order.", "Our list of phases has no other structure of this formula, so none was compared.", "The gap of a halide in r²SCAN+rVV10 is typically 25 to 35% too narrow, by our tests.", "With spin–orbit coupling a gap in r²SCAN+rVV10 is usually too narrow, so it needn't be nearer the real one than the gap without."], "values": {"formation_energy_eV_per_atom": -0.658, "energy_above_hull_meV_per_atom": 10, "cohesive_energy_eV_per_atom": 2.65, "band_gap_eV": 2.27, "gap_is_direct": false, "least_direct_gap_eV": 2.36, "density_g_per_cm3": 4.18, "volume_Å3_per_atom": 36.6, "magnetic_order": "none", "formation_energy_with_spin_orbit_eV_per_atom": -0.65, "band_gap_with_spin_orbit_eV": 2.14, "least_direct_gap_with_spin_orbit_eV": 2.17, "dimensions_of_bonding": 1, "is_polar": true, "nearest_neighbours_Å": {"Ga–Br": 2.31, "Ga–Ga": 2.42, "Ga–I": 2.51}, "neighbours": {"Ga1": "1 Ga at 2.42 Å, 1 Br at 2.49 Å and 2 I at 2.51 and 2.66 Å [GaBrI₂, with angles of 93, 107 and 110°]", "Ga2": "2 Br at 2.31 and 2.51 Å, 1 Ga at 2.42 Å and 1 I at 2.68 Å [GaBr₂I, with angles of 92, 106 and 110°]", "I1": "1 Ga at 2.51 Å", "I2": "2 Ga at 2.66 and 2.68 Å (84° apart)", "Br1": "1 Ga at 2.31 Å", "Br2": "2 Ga at 2.49 and 2.51 Å (91° apart)"}, "lowest_mixture_of_other_formulas": [{"formula": "GaBr2", "space_group": "C2/m", "share_of_atoms": 0.5, "formation_energy_eV_per_atom": -0.838, "structure_is_from": "Alexandria"}, {"formula": "GaI2", "space_group": "C2/m", "share_of_atoms": 0.5, "formation_energy_eV_per_atom": -0.499, "structure_is_by_analogy": true}], "energy_above_that_mixture_meV_per_atom": 10}, "structure": {"cell": {"a": 5.282, "b": 6.472, "c": 6.657, "alpha": 78.8, "beta": 82.23, "gamma": 81.75}, "sites": [["Ga", "1a", 0, 0, 0], ["Ga", "1a", 0.3292, 0.1392, 0.1371], ["I", "1a", 0.1318, 0.7414, 0.7568], ["I", "1a", 0.6687, 0.8226, 0.2992], ["Br", "1a", 0.2259, 0.3653, 0.3736], ["Br", "1a", 0.6635, 0.2804, 0.8594]], "relaxed_in": "r²SCAN+rVV10", "before_relaxation": {"source": "a calculated one from the Open Quantum Materials Database", "space_group": "P1", "cell": {"a": 5.242, "b": 7.116, "c": 7.349, "alpha": 87.78, "beta": 81.15, "gamma": 81.43}, "sites": [["Ga", "1a", 0, 0, 0], ["Ga", "1a", 0.318, 0.1512, 0.1369], ["I", "1a", 0.1321, 0.7483, 0.757], ["I", "1a", 0.6566, 0.8795, 0.2803], ["Br", "1a", 0.1907, 0.395, 0.3484], ["Br", "1a", 0.6637, 0.2556, 0.8902]]}}, "notes_on_the_results": {"notes": ["DFT reaches this structure both by itself and after a learned potential has taken the relaxation's first steps. No distortion of lower symmetry was looked for, except any that an order of spins or orbitals brings, so the crystal may be unstable against one.", "Through its 2 I and 1 Br, Ga1 shares an edge with 1 Ga. Through its 1 I and 2 Br, Ga2 shares an edge with 1 Ga.", "The strongest bonds, judged by their lengths, form chains, and the shortest contact between those is I–Br at 3.79 Å.", "The formation energy is relative to α-Ga, solid I₂ and solid Br₂.", "The GaI₂ in the mixture lies 15 meV per atom below a measured form, which is in space group R3c (COD 1537330).", "No moments survive from a start with parallel spins.", "The band gap is indirect, from the zone-boundary point k = (0.5, 0, 0.5) to a point near k = (0.22, 0.25, 0.25). The least direct gap lies at a point near k = (0.27, 0.25, 0.25). Here k is in the reciprocal axes of the conventional cell."]}, "run_times": {"relaxation_and_ground_state": ["The learned potential PET-MAD, first guess at the structure, which DFT may not use (6 atoms): 13 s on 4 vCPUs (AMD EPYC).", "r²SCAN+rVV10 single point, 3 runs (6 atoms): from 13 s (36 k-points) to 39 s (40 k-points, spin-polarised) on 4 vCPUs (Intel Xeon), summing to 89 s.", "r²SCAN+rVV10 relaxation, 3 runs (6 atoms): from 8 s (45 k-points, 2 steps) to 35 s (180 k-points, 5 steps) on 16 vCPUs (Intel Xeon), summing to 63 s.", "r²SCAN+rVV10 relaxation, 2 runs (6 atoms): 22 s (24 k-points, 8 steps) and 23 s (36 k-points, 6 steps) on 4 vCPUs (Intel Xeon).", "r²SCAN+rVV10 single point with band energies (6 atoms, 45 k-points, bands at 176 k-points): 13 s on 16 vCPUs (Intel Xeon).", "r²SCAN+rVV10 single point with band energies, 2 runs (6 atoms, 45 k-points): 27 s (bands at 60 k-points) and 30 s (bands at 75 k-points) on 4 vCPUs (Intel Xeon).", "r²SCAN+rVV10+SOC single point with band energies, 2 runs (6 atoms, 36 k-points): 13 s (bands at 15 k-points) and 13 s (with a search for the band edges over many further k-points) on 16 vCPUs (Intel Xeon).", "Together these used 41 vCPU-minutes."]}}